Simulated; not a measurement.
{"formula": "Bi2MgPdO6", "space_group": "P2_1/c", "property": "large polarons", "method": {"name": "r²SCAN, by Fröhlich's model and Feynman's solution of it, from the band masses, the Born charges and the vibrations at Γ", "program": "dft", "known_error": "In our tests on six simple semiconductors and halides, the electrons' coupling lay within 20% of the value that follows from measurements in five (listed by Devreese, arXiv:cond-mat/0004497) and was half of it in CuCl (whose measured phonon we took from memory), and holes, edges of d or f bands and compounds of Pb, Bi or Po weren't tested."}, "notes": ["Spin–orbit coupling is left out. Where an edge is made of the levels of Bi, other than s levels, it can change that carrier's mass severalfold, and the other values change with the mass.", "Masses are in electron masses, at the polar phonons' energy from each band edge, and α is the Fröhlich coupling. The model leaves out short-range forces, which can trap a carrier whatever its α.", "Here k is in the reciprocal vectors of the cell that is given.", "The remaining notes are on the crystal's structure and ground state.", "In our tests on compounds of Rh, Ir, Pd, Pt or Au with oxygen or a halogen, the gap in r²SCAN was typically 30 to 50% narrower than HSE06's, which may itself be too wide."], "caution": "Some of these results are doubtful; see the notes after them.", "structure": {"cell": {"a": 5.467, "b": 5.778, "c": 9.489, "beta": 124.11}, "sites": [["Bi", "4e", 0.2367, 0.0657, 0.7298], ["Mg", "2a", 0, 0, 0], ["Pd", "2d", 0.5, 0, 0.5], ["O", "4e", 0.1633, 0.0389, 0.2562], ["O", "4e", 0.2103, 0.6817, 0.0243], ["O", "4e", 0.3505, 0.223, 0.0604]], "relaxed_in": "r²SCAN", "starting_structure": "a calculated one from the Alexandria database"}, "values": {"electron_frohlich_coupling": null, "electron_polaron_binding_meV": null, "electron_polaron_mass_m_e": null, "hole_frohlich_coupling": null, "hole_polaron_binding_meV": null, "hole_polaron_mass_m_e": null, "mean_longitudinal_polar_phonon_meV": 47}, "ground_state": {"method": "r²SCAN", "program": "dft", "energy_above_hull_meV_per_atom": 23, "magnetic_order": "none"}, "notes_on_the_results": {"notes": ["ε∞ is 7.57 and ε₀ is 32.4, and 1/ε∞ − 1/ε₀, as a mean over directions, is 0.102. The longitudinal polar modes that screen most lie between 23 and 76 meV. One mean stands for them only roughly.", "Electrons, at Γ: the conductivity mass is 0.79, and α uses ⟨√m⟩² = 0.82. Summed over the polar modes, α is 1.61, and with a mean phonon of 47 meV the length √(ħ/2mω) is 9.9 Å. The polaron is bound by 77.1 meV, and its mass is 1.1. None of these numbers for the electrons counts as a value, since in r²SCAN another valley at the zone-boundary point k = (0.5, 0.5, −0.5), or a flat stretch of the band, lies within 0.05 eV of their edge, and the model leaves that out.", "Holes, at the zone-boundary point k = (0.5, 0, 0): the conductivity mass is 1.6, and α uses ⟨√m⟩² = 2.1. Summed over the polar modes, α is 2.58, and with a mean phonon of 47 meV the length √(ħ/2mω) is 6.3 Å. The polaron is bound by 126 meV, and its mass is 3.5. With the band's anisotropy, the coupling is taken to add to the polaron's mass as α = 3.50 would in a round band. By direction and band, the masses run from about 0.65 to 6.2 or more, so one mass stands for them only roughly. None of these numbers for the holes counts as a value, since in r²SCAN another valley at a point near k = (0, 0.47, 0), or a flat stretch of the band, lies within 0.05 eV of their edge, and the model leaves that out.", "With so narrow a calculated gap, ε∞ and a light band's mass can be far off, and the polarons' values with them."]}, "run_times": {"this_property": ["r²SCAN DFPT Γ-point phonons, permittivity and Born charges with their ground state (20 atoms, 96 k-points, further k-points of its own for the field's response): 1.7 min on 16 vCPUs (AMD EPYC).", "r²SCAN single point with band energies, 3 runs (20 atoms, 36 k-points): from 9 s (bands at 105 k-points) to 16 s (bands at 34 k-points) on 16 vCPUs, summing to 34 s.", "r²SCAN single point with band energies, 4 runs (20 atoms, 36 k-points): from 21 s (bands at 5 k-points) to 31 s (bands at 27 k-points) on 4 vCPUs (Intel Xeon), summing to 1.7 min.", "Together these used 43 vCPU-minutes."]}}